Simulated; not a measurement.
{"defect": "a vacancy of O", "passivant": "2 F", "place": "6.2 Å into the amorphous SiO₂ from interface 1, monoclinic HfO₂(001) under amorphous SiO₂", "stack": "monoclinic HfO₂(001) on amorphous SiO₂", "series": ["the passivants of one O vacancy (at O257, a vacancy of O) in a stack of monoclinic HfO₂(001) on amorphous SiO₂, by the passivant", "2 F at the O vacancy of amorphous SiO₂ in a stack of monoclinic HfO₂(001) on amorphous SiO₂, by its depth at interface 1, monoclinic HfO₂(001) under amorphous SiO₂"], "model": "The clean cell has 267 atoms and is 11.5 × 11.6 Å in the plane. It repeats 13 Å of monoclinic HfO₂ and 14 Å of amorphous SiO₂, with no vacuum. The periodic stack has 13 Å of monoclinic HfO₂(001), at its own lattice, and 14 Å of amorphous SiO₂, with two abrupt interfaces and no hydrogen. The glass was melted and quenched between the crystal's faces, with springs to keep the crystal whole, on the learned potential NEP89, and then annealed on the learned potential PET-MAD, while a restraint kept the layers from polarising along the normal. This one was chosen from 8 that r²SCAN relaxed, by their energies, gaps, built-in fields and odd coordinations. r²SCAN aged it by keeping whichever of 377 local disturbances lowered it, and relaxed its atoms and its period. It is one model of many possible local structures.", "method": "Plane-wave PAW DFT in our DFT code, with waves that fade out about a cutoff of 510 eV and end at 561, the one k-point (¼, ¼, ¼) and 0.01 eV of Gaussian smearing. The meta-GGA r²SCAN and the screened hybrid HSE06 each relaxed all the atoms, at a fixed lattice. The learned potential PET-MAD, which knows no charge, relaxed 48 starts of the bare defect and 52 with the passivant, and proposed their forms. Rough neutral single points, and then the relaxed states' orbitals, suggested which charges could be stable with the Fermi level between about -0.6 and 6.9 eV on HSE06's scale below. No charge past ±4 was tried, nor past ±2 in a cell that differs from the clean one only by an O atom or an added H. r²SCAN relaxed the likeliest forms, and any that were built by rule, with the charge +2, +1 or 0 when bare and +4, +3, +2 or 0 with the passivant. In each charge that the bare defect or the passivated one held, it also relaxed any new form among the lowest two that another learned potential found from those forms and 32 or more distortions. For the bare and the passivated defect that search had two rounds, whose starts and forms are counted together, repeats included. The second had more and other distortions, and handed up to twice as many forms to r²SCAN. In the end, in the model of the images, one Gaussian and its dipole were replaced, unless that gave a lower energy, by three Gaussian charges of either sign, at the defect's centre and 4 Å above and below it, which add up to its own and are fitted to the far atoms' potential. The forms were then ranked again. HSE06 relaxed the lowest of them, and further starts. Each charge's lowest state was then solved again with a free spin and a search for lower electronic states. A charge counts only if it stays at the defect, and its periodic images are removed by this study's own solution of Komsa and Pasquarello's model for layered dielectrics. The single points are only of the charges that HSE06 holds. So small a cell can't show a shallow level. A layer's band edges are calculated apart, in the same functional on a k-mesh, and lined up by the potential at its inner atoms. They are the bulk material's, and lack a thin layer's confinement, though a monolayer's are those of the lone sheet. A crystal's have r²SCAN's shift from spin–orbit coupling, which nothing else has, and a glass's lie in the tails of its bands. No energy has vibrations or temperature.", "known_errors": "Against 10 measured activation energies of H₂'s reaction with dangling bonds and of the H's loss, with zero-point terms, HSE06 was 0.35 eV off on average (16% of their size). That missed our marks, but beat predicting no change between like cases. The others' mean misses were: HISS 0.36 eV (17%), r²SCAN 0.39 eV (18%). At the Si and Ge of a channel, its barriers counted from H₂ in the gas were on average 0.33 eV too low (21%), and its energies to free an H atom 0.48 eV too high (18%). Some of the measured barriers count from H₂ dissolved in the oxide, which could move that first error by 0.1 eV (6%) either way. Those are all in Si, SiGe, SiC or SiO₂, and no other material's, passivant's or step's energy was checked. r²SCAN's anharmonic X–H stretches were on average 2.6% from 12 measured ones, some of them on free surfaces. That failed our check, as it did no better between like cases than predicting no change. Against 10 measured levels of dangling bonds at Si and SiC under SiO₂, HSE06 was 0.58 eV off on average (28% of the gap). That failed our check, as it did no better between like cases than predicting no change. On Si its +1/0 levels were on average 0.31 eV too low (28%), and its 0/−1 levels 0.13 eV too high (12%). On SiC those of a C adatom over a second-layer C, which may not be the measured centre, were 2.01 eV too high (62%). Against 46 measured levels of main-group defects in bulk crystals, placed in the middle of such stacks' channels, HSE06 gave a value for 43, and was 0.13 eV off on average (7% of the gap). That missed our marks, but beat predicting no change between like cases. Against 24 measured levels of transition metals placed likewise, HSE06 was 0.18 eV off on average (13% of the gap). That passed our check. Against 9 measured levels in insulators, which are less surely assigned, HSE06 gave a value for 7, and was 0.54 eV off on average (8% of the insulator's calculated gap), mostly too low. That missed our marks, but beat predicting no change between like cases. Against 36 measured valence offsets at insulators, HSE06 was 0.73 eV off on average (36% of their size), mostly too low. That missed our marks, but beat predicting no change between like cases. HSE06's isotropic hyperfine couplings were a median of 22% from 9 measured ones. That missed our marks, but beat predicting no change between like cases. This stack's HSE06 barrier for holes from monoclinic HfO₂ into amorphous SiO₂, as a mean over its interfaces, is 0.44 eV (43%) under the median of 2 laboratories' measurements. A 4×4 k-mesh moved r²SCAN's formation energies of seven defects by up to 0.03 eV (about 1%) in a stack on Si that is 12 Å wide, and a Si vacancy's by 0.18 eV (about 5%) in one of 11 Å. The search for forms had one round unless the method says two, and it can miss a lower one, above all in a glass. After one round, a harder search put some charge over 0.1 eV lower in r²SCAN in 18 of 70 random defects, by 0.55 eV on average (19% of those formation energies) and up to 1.3. After two, a third round did so in 8 of 50 others, by 0.47 eV on average (23% of those formation energies) and up to 1.0. A state with fewer than two unpaired electrons had our DFT code's light search for lower electronic states, and its standard one lowered none of 180 such states. In 139 defects, VASP's r²SCAN levels on the same structures differed by 0.02 eV on average (0.8% of the first layer's HSE06 gap). In 73 cases drawn at random, a wider search from another seed found a passivated form over 0.1 eV lower in r²SCAN for 21, by up to 3.44 eV (74% of its binding energy). In 69 cases, VASP's r²SCAN binding energy on the same structures differed by 0.03 eV on average (0.5%).", "notes": ["The lone interstitial: In HSE06's charge −1 it brings the new bond Si167–F268. Charge +1 is lower in part of the gap, with holes in a new bond between two of the stack's anions beside the F.", "Bare: In HSE06 these atoms have left their sites in the clean stack, by up to 2.2 Å: in charge +2, O255. The energies and levels of such a charge include that rearrangement.", "Bare: In charge +2 the atoms ended in different forms in HSE06 and r²SCAN, so part of their difference is one of structure.", "Bare: The defect may have further levels in its own layer's wider gap, since a charge whose orbital lies in the bands of monoclinic HfO₂ can't be kept on it here.", "Bare: At a level outside the gap of monoclinic HfO₂, one of the two charges would in time give its carrier to those bands. It stays at the defect here, since this thin cell's gap is wider or its own atoms hold it.", "With the passivant: Other charges were tried only in r²SCAN, which gave none that HSE06 took up. This cell can't show a shallow level.", "With the passivant: The defect may have further levels in its own layer's wider gap, since a charge whose orbital lies in the bands of monoclinic HfO₂ can't be kept on it here."], "conventions": "Edges, levels and orbitals count from each functional's own valence edge of monoclinic HfO₂, where that layer comes nearest to the bare defect, though a lone interstitial inside that layer counts from the edge at its own place. A built-in field makes that edge vary with depth, which moves any energy that changes the charge. A binding energy is what it takes to remove the passivant, and a reaction energy is negative where passivation gives energy off. An energy at an edge or at mid-gap has the Fermi level there in monoclinic HfO₂, and each defect in its lowest held charge. Atoms keep their numbers in the clean stack, added ones follow those, and z runs across the layers. Each near atom is at its periodic image nearest the defect, so a bond may cross the cell's edge. An IAO charge is an atom's charge in our DFT code's intrinsic atomic orbitals.", "band_edges_eV": {"HSE06": {"monoclinic HfO₂": {"valence": 0.0, "conduction": 5.68}, "amorphous SiO₂": {"valence": -0.55, "conduction": 6.92}}, "HISS": {"monoclinic HfO₂": {"valence": 0.0, "conduction": 6.51}, "amorphous SiO₂": {"valence": -0.62, "conduction": 7.92}}, "TASK": {"monoclinic HfO₂": {"valence": 0.0, "conduction": 5.51}, "amorphous SiO₂": {"valence": -0.49, "conduction": 8.01}}, "r²SCAN": {"monoclinic HfO₂": {"valence": 0.0, "conduction": 4.58}, "amorphous SiO₂": {"valence": -0.45, "conduction": 5.91}}, "G₀W₀ from HSE06, in the bulk crystal, on HSE06's scale, with no like correction to the defect's levels": {"known_error": "G₀W₀'s edges aren't shown to be better than the hybrids'. It has no vertex terms or vibrations, its gap of Si is 1.41 eV, or 26% over the 1.12 measured at room temperature, and a start from r²SCAN made seven crystals' gaps 6 to 15% narrower.", "monoclinic HfO₂": {"valence": -0.84, "conduction": 5.76}}}, "binding_energy_eV": {"against 2 free F atoms": {"with both in charge 0": {"HSE06": 10.21, "HISS": 10.5, "r²SCAN": 10.74}, "at the valence edge": {"HSE06": 3.38, "HISS": 2.43}, "at mid-gap": {"HSE06": 9.06, "HISS": 8.94, "r²SCAN": 10.74}, "at the conduction edge": {"HSE06": 10.21, "HISS": 10.5, "r²SCAN": 10.74}}, "against 2 separate atoms of interstitial F, as found at one place 4.7 Å into the amorphous SiO₂": {"at the valence edge, with that as the fluoride ion": {"HSE06": 4.75}, "at mid-gap, with that as the fluoride ion": {"HSE06": 4.75}, "at the conduction edge, with that as the fluoride ion": {"HSE06": 0.22, "r²SCAN": 0.77}, "at the valence edge, with that in its lowest charge, which in HSE06 is +1": {"HSE06": 1.07}}}, "reaction_energy_at_mid-gap_eV": {"exchanging atoms with F₂ molecules": {"HSE06": -7.51, "HISS": -7.65, "r²SCAN": -9.03}, "from 2 HF, giving off H₂": {"HSE06": -1.7, "HISS": -1.57}}, "effect on the gap of monoclinic HfO₂": {"bare, it has a deep level in the gap; with the passivant, it is neutral across the gap": ["HSE06", "HISS", "r²SCAN"]}, "lowest_held_charges_as_the_Fermi_level_rises_through_that_gap": {"bare": {"HSE06": ["+2", "0"], "HISS": ["+2", "0"], "TASK": ["+2", "0"], "r²SCAN": ["+2", "0"]}, "passivated": {"HSE06": ["0"], "HISS": ["0"], "r²SCAN": ["0"]}}, "charge_transition_levels_eV": {"bare": {"+2/+1, which are never the lowest together in HSE06": {"HSE06": 5.72, "HISS": 6.39, "TASK": 5.96}, "+2/0": {"HSE06": 3.42, "HISS": 4.03}, "+1/0, which are never the lowest together in HSE06": {"HSE06": 1.11, "HISS": 1.68, "TASK": 0.84, "r²SCAN": 0.48}}, "passivated": "No deep level was found."}, "agreement_of_the_functionals": {"spread_of_the_binding_energy_at_mid-gap": "1.80 eV, or 20% of HSE06's binding energy", "all_give_the_reaction_with_the_elements_one_sign": true, "all_give_one_effect_on_the_gap": true}, "bare_at_mid-gap_in_HSE06": [{"charge": "+2", "net_spin_moment_mu_B": 0, "atoms": [{"atom": "Si176", "bonds_angstrom": {"O201": 1.577, "O222": 1.604, "O210": 1.623, "O150": 1.793}, "bond_angles_degrees": [88.3, 102.7, 111.8, 115.0, 117.0, 118.1], "iao_charge": 1.84, "iao_charge_in_the_clean_stack": 1.84}, {"atom": "Si165", "bonds_angstrom": {"O246": 1.608, "O194": 1.616, "O221": 1.618, "O231": 1.629}, "bond_angles_degrees": [104.2, 105.3, 107.4, 110.0, 113.8, 116.4], "iao_charge": 1.85, "iao_charge_in_the_clean_stack": 1.84}, {"atom": "Hf45", "bonds_angstrom": {"O249": 1.949, "O124": 2.08, "O138": 2.09, "O117": 2.135, "O106": 2.183, "O98": 2.193}, "iao_charge": 1.59, "iao_charge_in_the_clean_stack": 1.57}, {"atom": "O255", "bonds_angstrom": {"Si184": 1.609, "Si157": 1.62}, "bond_angles_degrees": [137.4], "iao_charge": -0.9, "iao_charge_in_the_clean_stack": -0.87}, {"atom": "Hf50", "bonds_angstrom": {"O266": 1.913, "O111": 2.063, "O130": 2.071, "O135": 2.079, "O104": 2.18, "O133": 2.275}, "iao_charge": 1.59, "iao_charge_in_the_clean_stack": 1.61}, {"atom": "Si184", "bonds_angstrom": {"O202": 1.603, "O255": 1.609, "O146": 1.611, "O215": 1.636}, "bond_angles_degrees": [103.0, 104.9, 107.2, 111.3, 112.5, 116.8], "iao_charge": 1.8, "iao_charge_in_the_clean_stack": 1.8}, {"atom": "O194", "bonds_angstrom": {"Si157": 1.599, "Si165": 1.616}, "bond_angles_degrees": [158.5], "iao_charge": -0.91, "iao_charge_in_the_clean_stack": -0.89}], "distances_across_the_defect_angstrom": {"Si176–Si165": 4.1}, "new_bonds_angstrom": {"O150–Si176": 1.79, "Si165–O194": 1.62, "Si184–O255": 1.61}, "broken_bonds_angstrom": {"Hf45–O255": 3.68, "Hf50–O255": 4.03, "Si184–O194": 3.47}, "largest_move_of_a_host_atom_angstrom": {"within 5 Å": 2.02, "beyond": 2.19}, "included_correction_for_periodic_images_eV": 0.66}], "passivated_in_HSE06": [{"charge": "0", "net_spin_moment_mu_B": 0, "atoms": [{"atom": "F268", "bonds_angstrom": {"Si176": 1.575}, "iao_charge": -0.54}, {"atom": "F269", "bonds_angstrom": {"Si165": 1.578}, "iao_charge": -0.54}, {"atom": "Si176", "bonds_angstrom": {"F268": 1.575, "O201": 1.585, "O210": 1.606, "O222": 1.624}, "bond_angles_degrees": [106.1, 106.2, 106.4, 106.6, 112.4, 119.3], "iao_charge": 1.9, "iao_charge_in_the_clean_stack": 1.84}, {"atom": "Si165", "bonds_angstrom": {"F269": 1.578, "O246": 1.602, "O221": 1.614, "O231": 1.619}, "bond_angles_degrees": [104.4, 105.6, 109.5, 111.3, 111.7, 114.1], "iao_charge": 1.91, "iao_charge_in_the_clean_stack": 1.84}], "distances_across_the_defect_angstrom": {"Si176–Si165": 3.9}, "new_bonds_angstrom": {"Si165–F269": 1.58, "Si176–F268": 1.58}, "largest_move_of_a_host_atom_angstrom": {"within 5 Å": 1.06, "beyond": 0.16}, "included_correction_for_periodic_images_eV": 0.0, "near_atoms_angstrom": {"Si176": [1.12, 0.59, 0.56], "O222": [-0.22, 0.42, 1.47], "F269": [-1.31, -0.84, -0.52], "O201": [0.97, 1.04, -0.96], "O210": [1.85, -0.83, 0.54], "Si165": [-1.65, -0.4, -2.0], "Si156": [-0.6, -0.79, 2.48], "O221": [-1.18, 1.12, -2.28], "Si167": [0.33, 1.73, -2.26], "F268": [1.98, 1.7, 1.26], "O198": [-0.41, -2.28, 1.89], "O231": [-0.86, -1.46, -2.93], "Si154": [2.76, -1.54, 1.67], "O246": [-3.25, -0.49, -2.11], "O150": [2.8, -0.48, 2.92], "Si182": [1.77, 0.0, 4.09], "Si186": [-1.05, -2.97, -3.45], "Si175": [-4.59, -0.17, -1.27], "O148": [1.51, 1.57, 4.33], "O219": [2.77, 4.06, -0.65], "O228": [5.07, 2.79, -0.06]}}], "higher_forms_with_the_passivant": {"charge 0": {"r²SCAN": [{"eV_higher": 0.52, "net_spin_moment_mu_B": 0, "new_bonds_angstrom": {"Si165–F268": 1.59, "Si176–F269": 1.58}}]}}, "charges_tried_and_not_held_with_the_passivant": {"r²SCAN": {"+4": "a hole lay in the stack's own filled states, wholly or in part", "+3": "a hole lay in the stack's own filled states, wholly or in part", "+2": "the charge or a change of bonds went elsewhere in the stack"}}, "run_times": ["r²SCAN relaxation in our DFT code, 55 runs (266 to 268 atoms): 128 to 2,858 s each on 16 vCPUs (AMD EPYC, AMD EPYC 9755, AMD EPYC 9R45, Intel Xeon, Intel Xeon 6975P-C, Intel Xeon Platinum 8488C).", "search of the defect's forms with the learned potential PET-MAD, 6 runs (266 to 268 atoms): 184 to 581 s each on 16 vCPUs (AMD EPYC, Intel Xeon).", "r²SCAN single point with a search for lower states in our DFT code, 7 runs (266 to 268 atoms): 174 to 846 s each on 32 vCPUs (AMD EPYC, Intel Xeon).", "r²SCAN rough single points on the proposed forms in our DFT code, 11 runs (266 to 268 atoms): 62 to 587 s each on 16 vCPUs (AMD EPYC, Intel Xeon, Intel Xeon 6975P-C, Intel Xeon Platinum 8488C).", "relaxations with a learned potential, and not DFT, 14 runs (266 to 268 atoms): 4 to 20 s each on one shared H100.", "HSE06 relaxation in our DFT code, 5 runs (266 to 268 atoms): 392 to 2,389 s each on 32 vCPUs (AMD EPYC, AMD EPYC 9755, Intel Xeon).", "HSE06 single point with a search for lower states in our DFT code (267 atoms): 61 s on one H200.", "HSE06 single point with a search for lower states in our DFT code, 3 runs (266 atoms): 2,908 to 3,293 s each on 32 vCPUs (AMD EPYC, AMD EPYC 9755).", "r²SCAN relaxation in our DFT code, 9 runs (267 to 268 atoms): 13 to 61 s each on one H100.", "r²SCAN single point with a search for lower states in our DFT code (268 atoms): 25 s on one H100.", "HSE06 relaxation in our DFT code, 3 runs (268 atoms): 23 to 131 s each on one H100.", "HSE06 single point with a search for lower states in our DFT code, 4 runs (268 atoms): 64 to 84 s each on one H100.", "HISS single point with a search for lower states in our DFT code, 3 runs (266 to 268 atoms): 80 to 82 s each on one H100.", "HISS single point with a search for lower states in our DFT code (267 atoms): 89 s on one H200.", "HISS single point with a search for lower states in our DFT code (266 atoms): 5,682 s on 32 vCPUs (Intel Xeon).", "TASK single point with a search for lower states in our DFT code, 3 runs (266 atoms): 205 to 944 s each on 32 vCPUs (AMD EPYC, AMD EPYC 9755, Intel Xeon).", "TASK single point with a search for lower states in our DFT code (267 atoms): 20 s on one H200."]}